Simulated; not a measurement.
{"formula": "LaTaPt2Sn2", "space_group": "Pmn2_1", "property": "Mössbauer parameters", "of": {"nucleus": "119Sn"}, "method": {"name": "r²SCAN", "program": "dft", "known_error": "In our tests its isomer shifts missed 27 measured ones by 0.12 mm/s on average, and its splittings were typically a quarter off, and too large for tin(II)."}, "notes": ["The parameters are for atoms at rest. Velocities are for the γ ray of 23.87 keV. The splitting has the sign of eQVzz, for the excited level's tabulated quadrupole moment Q of −132 mb (Stone, IAEA, INDC(NDS)-0833, 2021). A site's number counts its element's sites in the structure's order.", "The isomer shift is against CaSnO₃ or SnO₂, from the density at the nucleus by a straight line that is fitted to the measured shifts of 27 sites. How well it ranks similar crystals hasn't been tested.", "Spin–orbit coupling is left out, which can move the gradients at and beside Ta, Pt and Sn. In our tests it moved some heavy elements' by next to nothing, and Bi's in Bi₂Se₃ by over half.", "Where the asymmetry is near 1, the signs and Vzz's axis say little.", "The remaining notes are on the crystal's structure and ground state.", "In an intermetallic compound, boride, carbide or silicide of a transition metal, the gap in r²SCAN can be too wide as well as too narrow."], "values": {"sites": {"Sn1": {"isomer_shift_mm_per_s": 1.76, "quadrupole_splitting_mm_per_s": -0.44, "Vzz_1e21_V_per_m2": 5.11, "asymmetry": 0.47, "Vzz_axis": "at 76° to its shortest bond (to Pt)"}, "Sn2": {"isomer_shift_mm_per_s": 1.55, "quadrupole_splitting_mm_per_s": 0.4, "Vzz_1e21_V_per_m2": -4.28, "asymmetry": 0.87, "Vzz_axis": "along b"}}, "mean_isomer_shift_mm_per_s": 1.66}, "structure": {"cell": {"a": 4.542, "b": 9.38, "c": 6.595}, "sites": [["La", "2a", 0, 0.1172, 0], ["Ta", "2a", 0, 0.6151, 0.002], ["Pt", "2a", 0, 0.3974, 0.7363], ["Pt", "2a", 0, 0.8329, 0.7783], ["Sn", "2a", 0, 0.1483, 0.5076], ["Sn", "2a", 0, 0.6197, 0.4832]], "relaxed_in": "r²SCAN", "starting_structure": "a calculated one from the Open Quantum Materials Database"}, "ground_state": {"method": "r²SCAN", "program": "dft", "energy_above_hull_meV_per_atom": 44, "magnetic_order": "none"}, "notes_on_the_results": {"notes": ["By Löwdin's projections, Sn1's valence shell holds 1.41 s and 3.02 p electrons, of which the p orbital along the axis of Vzz holds 1.00 electrons, and the two across it 1.01 each on average; Sn2's valence shell holds 1.40 s and 3.02 p electrons, of which the p orbital along the axis of Vzz holds 1.01 electrons, and the two across it 1.00 each on average. These counts move charge from anions to cations, so they compare only between sites with like neighbours, and to about 0.03 electron. In our tests an imbalance of under 0.2 electron followed the gradient poorly. In a few test crystals an s electron was worth about +3.6 mm/s of shift, and a p electron −0.4."]}, "run_times": {"this_property": ["r²SCAN single point with electric field gradients (12 atoms, 140 k-points): 53 s on 4 vCPUs (Intel Xeon).", "r²SCAN single point (12 atoms, 140 k-points): 47 s on 4 vCPUs (Intel Xeon).", "Together these used 6.7 vCPU-minutes."]}}